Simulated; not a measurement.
{"formula": "EuMg(CO3)2", "space_group": "R-3", "property": "orbital make-up of the electronic states", "method": {"name": "r²SCAN, with Löwdin's projections of the states", "program": "our DFT code", "known_error": "In our tests on 61 crystals, our DFT code and VASP agreed within 0.05 eV on a centre and 1 point on a share nine times in ten, but another choice of orbitals often changes a share by 10 to 60% of itself, and typically moves a centre by 0.1 eV, or by 0.3 for an early metal's d and 0.7 for a metal's p."}, "notes": ["Our DFT code projects the states on free atoms' orbitals, made orthogonal by Löwdin's method, and our own script averages over energy, so counts and shares are approximate.", "A shell's centre is the mean energy of the middle 80% of its filled states, over all its element's atoms, and its marks are the means around their 10% and 90% points. Its count includes its share of the bonds, so a formally empty shell has one too.", "Energies are from the valence-band top, and states are counted down to −12 eV. A shell may have gaps between its marks, so its centre is a mean and needn't be a level. Weight in a distant band can pull a mark far out, and the centre too.", "The shares of the highest filled and the lowest empty state are means over any states that are degenerate with them. Those within 0.3 eV can differ, since a flatter band nearby can outweigh that state.", "The rest of the states lies in shells that aren't named, such as most elements' outer s, or in no orbital, as between the atoms. Most metals' empty p shells aren't projected on, so their neighbours' counts and shares take in part of that weight.", "The d shell of Eu is wide enough to take in part of the neighbours' states, so its weight in the filled states can be too high.", "These states are calculated without spin–orbit coupling, which would split Eu 4f.", "The remaining notes are on the crystal's structure and ground state.", "r²SCAN can make the volume of a compound of divalent Eu 5% too small.", "r²SCAN puts europium's filled 4f states too high, so the real gap may be much wider than r²SCAN's.", "r²SCAN can choose the wrong magnetic order, or give one to a crystal that really has none."], "caution": "Some of these results are doubtful; see the notes after them.", "values": {"filled_shells": {"Eu 5d": {"electrons_per_atom": 0.7, "centre_eV": -7.49, "lower_mark_eV": -10.9, "upper_mark_eV": -5.2}, "Eu 4f": {"electrons_per_atom": 7.0, "centre_eV": -0.06, "lower_mark_eV": -0.1, "upper_mark_eV": 0.0}, "C 2p": {"electrons_per_atom": 1.4, "centre_eV": -10.28, "lower_mark_eV": -10.9, "upper_mark_eV": -9.5}, "O 2p": {"electrons_per_atom": 4.4, "centre_eV": -7.09, "lower_mark_eV": -10.6, "upper_mark_eV": -4.8}}, "shares_within_0.3_eV_of_the_valence_band_top_percent": {"Eu 4f": 99, "O 2p": 1}, "shares_within_0.3_eV_of_the_conduction_band_bottom_percent": {"C 2p": 39, "Eu 5d": 26, "O 2p": 19, "Eu 4f": 2, "the rest": 14}, "shares_of_the_highest_filled_state_percent": {"Eu 4f": 98, "O 2p": 2}, "shares_of_the_lowest_empty_state_percent": {"Eu 5d": 47, "C 2p": 34, "O 2p": 11, "the rest": 8}, "other_spins_edge_below_the_valence_band_top_eV": 4.52, "other_spins_edge_above_the_conduction_band_bottom_eV": 0.14, "top_and_bottom_have_opposite_spins": false}, "structure": {"cell": {"a": 4.91, "c": 16.433}, "sites": [["Eu", "3a", 0, 0, 0], ["Mg", "3b", 0, 0, 0.5], ["C", "6c", 0, 0, 0.2398], ["O", "18f", 0.0467, 0.4401, 0.9081]], "relaxed_in": "r²SCAN", "starting_structure": "a calculated one from the Open Quantum Materials Database"}, "ground_state": {"method": "r²SCAN", "program": "our DFT code", "energy_above_hull_meV_per_atom": 13, "magnetic_order": "ferromagnetic", "kind_of_order_is_decided_in_this_method": false}, "notes_on_the_results": {"notes": ["What a shell has below the lowest energy that is counted, as in the 2s bands of N, O and F, is left out, so its count can be short. That limit may run through a band here, so the marks and centres of C 2p and O 2p may depend on it.", "The remaining notes are on the crystal's structure and ground state.", "The magnetic order is undecided, since the lowest states are too close to rank with confidence.", "The gap depends on the order: in r²SCAN and on the same k-points, another state, with opposed spins and no net moment, has a gap that is 0.11 eV wider."]}, "run_times": {"this_property": ["Our DFT code, r²SCAN single point with density of states (10 atoms, 6×6×6 k-mesh, 14×14×14 k-mesh for the density of states, spin-polarised): 17 s on 16 vCPUs (AMD EPYC)."]}}